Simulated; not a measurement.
{"formula": "Cs3Pm3PaS8", "space_group": "R-3m", "property": "magnetic ground state among collinear orders", "method": {"name": "r²SCAN+rVV10", "program": "our DFT code", "known_error": "On compounds of Ce, Yb and the actinides in our tests, it told rightly whether a magnet has a net moment or is an antiferromagnet in 29 of 41, and gave moments to 30 of 43 that have no magnetic order. Its competing phases and elements may have used any of our builds. Put on one zero, their energies agreed within 0.13 meV per atom in nine of ten, but about one magnetic run in fifty ended in another state."}, "notes": ["The moments are spins alone, and a site's is that within a sphere whose radius is about 0.4 of its atom's shortest bond.", "The values with spin–orbit coupling rest on a further run, with no atom moved and the spins started along c. All the others leave it out. That run, and the one without it on the same k-points, are VASP's in r²SCAN, since our DFT code can't add it with our PAW files that hold 4f electrons in the core. VASP's hold them there too.", "Few compounds of Pa have been made, so a missing competing phase is likelier than usual.", "Pm is calculated as trivalent, with its 4f electrons held in the core, so their moment and levels are left out. Its PAW file is pslibrary's, regenerated with an added f projector that was set by agreement with VASP.", "A partly filled 5f shell has several states in r²SCAN, and a calculation can end in one that is up to 0.1 eV per atom above the lowest, with another gap and another ranking of the magnetic orders.", "The moments on protactinium are the spins alone, without the orbital moment, which opposes the spin and is usually as large or larger. The real moments on protactinium, and their order, may be quite different, or they may vanish.", "r²SCAN puts the filled 5f levels of protactinium too high and the empty ones too low, so the real gap may be much wider than r²SCAN's.", "The ground state's values with spin–orbit coupling are our DFT code's without it, plus the changes that VASP finds in r²SCAN, since our DFT code can't add it with our PAW files that hold 4f electrons in the core."], "caution": "Some of these results are doubtful; see the notes after them.", "values": {"magnetic_order_without_4f_moments": "ferromagnetic", "kind_of_order_is_decided_in_this_method": false, "net_moment_without_4f_moments_μB_per_formula_unit": 1.0, "magnetisation_without_4f_moments_T": 0.024, "site_moments_without_4f_moments_μB": {"Pa": 0.9}, "with_spin_orbit": {"sizes_of_spin_moments_without_4f_moments_μB": {"Pa": 0.88}, "net_spin_moment_without_4f_moments_μB_per_formula_unit": 0.95}, "without_it_on_the_same_k_points": {"sizes_of_spin_moments_without_4f_moments_μB": {"Pa": 0.92}, "net_spin_moment_without_4f_moments_μB_per_formula_unit": 1.0}, "list_of_orders": [{"order": "spins opposed in 2/3 of the Pa–Pa pairs at 8.27 Å and 2/3 at 9.44 Å", "energy_meV_per_magnetic_atom": -0.3}, {"order": "spins opposed in 2/3 of the Pa–Pa pairs at 8.27 Å and 1/3 at 9.44 Å", "energy_meV_per_magnetic_atom": -0.3}, {"order": "spins opposed in none of the Pa–Pa pairs at 8.27 Å and all at 9.44 Å", "energy_meV_per_magnetic_atom": 0.0}, {"order": "parallel spins", "energy_meV_per_magnetic_atom": 0}]}, "structure": {"cell": {"a": 8.27, "c": 24.435}, "sites": [["Cs", "9d", 0.5, 0, 0.5], ["Pm", "9e", 0.5, 0, 0], ["Pa", "3a", 0, 0, 0], ["S", "6c", 0, 0, 0.2716], ["S", "18h", 0.162, 0.838, 0.0605]], "relaxed_in": "r²SCAN+rVV10", "starting_structure": "a calculated one from the Alexandria database"}, "ground_state": {"method": "r²SCAN+rVV10", "program": "our DFT code", "energy_above_hull_meV_per_atom": 8}, "notes_on_the_results": {"notes": ["By their coarse meshes of k-points, the list's energies can be several meV off.", "The magnetic order is undecided, since the lowest states are too close to rank with confidence. One of them has opposed spins and no net moment, and the values are for another. The spins lie 8.3 Å or more apart and hardly couple, so they would be paramagnetic at all but the lowest temperatures.", "No state is clearly lower than this one, of those found from five collinear starts. The list's distances and energies, per Pa, are from rougher runs with fewer k-points, on the structure relaxed from parallel spins. With the full k-points, and relaxed only where that promised a gain, the best other state lies 0.3 meV per Pa lower. That is so slight that parallel spins are shown by convention. The gap depends on the order: in r²SCAN+rVV10 and on the same k-points, another state, with opposed spins and no net moment, has a gap that is 0.06 eV wider. The list leaves out the state without moments, which lies at +448.", "The ground state's band edges weren't searched for again with spin–orbit coupling, so its gap with that may be too wide."]}}